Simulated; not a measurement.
{"formula": "YInTeSe", "space_group": "R3m", "property": "surface energy and band edges", "of": {"face": "(0 1 -1 11)", "terminations": ["Te, with In at 0.66 Å beneath it as cut", "Se, with Y at 0.61 Å beneath it as cut"]}, "method": {"name": "r²SCAN+rVV10 on a slab", "program": "dft"}, "notes": ["The cut breaks 7.5 In–Se (3.49 Å), 6.0 In–Te (3.25 Å), 1.5 Y–Se (2.84 Å) and 1.5 Y–Te (3.12 Å) bonds per nm², for the two new faces together.", "The slab's two sides differ, so its energy and stress are their means, and any pair of numbers is in the order of the terminations.", "The slab is bare and stoichiometric. A learned potential (PET-OMat) chose its cut.", "The values leave out spin–orbit coupling.", "The remaining notes are on the crystal's structure and ground state.", "Without spin–orbit coupling, a narrow gap in r²SCAN+rVV10 of a compound of Sb, Te, Hg or Tl can be too wide as well as too narrow."], "caution": "Some of these results are doubtful; see the notes after them.", "values": {"mean_surface_energy_J_per_m2": null, "ionisation_energy_eV": null, "electron_affinity_eV": null}, "structure": {"cell": {"a": 4.239, "c": 23.971}, "sites": [["Y", "3a", 0, 0, 0], ["In", "3a", 0, 0, 0.1639], ["Te", "3a", 0, 0, 0.5862], ["Se", "3a", 0, 0, 0.3932]], "relaxed_in": "r²SCAN+rVV10", "starting_structure": "a calculated one from the Alexandria database", "slab": {"atoms": 40, "thickness_A": 18.7, "surface_cell": {"a": 4.24, "b": 15.8, "gamma": 82.3}}}, "ground_state": {"method": "r²SCAN+rVV10", "program": "dft", "energy_above_hull_meV_per_atom": 79, "magnetic_order": "none"}, "notes_on_the_results": {"notes": ["As cut, the slab has an electric field inside, from a polar cut or from charge that passes between its sides, and it wasn't relaxed. Another termination of this face needn't have one. Such a field tilts a slab's levels, and makes its energy depend on its thickness. So its figures are unreliable, and none is given as a value."], "on_the_method": {"known_error": "None applies, since it gives no value."}}, "run_times": {"this_property": ["The learned potential PET-OMat, first guess at the structure, which DFT may not use (4 atoms): 13 s on 4 vCPUs (AMD EPYC).", "The learned potential PET-OMat, screening and relaxations of candidate slabs, 6 runs (at most 128 atoms): from 33 s (1 face) to 2.5 min (12 faces) on 16 vCPUs, summing to 5.9 min.", "r²SCAN+rVV10 single point, 19 runs: from 20 s (4 atoms, 1,820 k-points) to 11 min (80 atoms, 35 k-points, cell with vacuum) on 16 vCPUs, summing to 48 min.", "r²SCAN+rVV10 single point, 9 runs: from 17 s (4 atoms, 256 k-points) to 52 s (28 atoms, 6 k-points, cell with vacuum) on 4 vCPUs (Intel Xeon), summing to 4.9 min.", "r²SCAN+rVV10 relaxation in a fixed cell, 2 runs (9 k-points, cell with vacuum): 36 s (28 atoms, 5 steps) and 74 s (40 atoms, 6 steps) on 16 vCPUs (Intel Xeon).", "r²SCAN+rVV10 single point with band energies (40 atoms, 16 k-points, bands at 20 k-points, cell with vacuum): 2.5 min on 16 vCPUs (Intel Xeon).", "r²SCAN+rVV10 single point with band energies (4 atoms, 196 k-points, bands at 1 k-point): 9 s on 4 vCPUs (Intel Xeon).", "HSE06 single point with band energies (4 atoms, 196 k-points, bands at 1 k-point): 19 s on 16 vCPUs (Intel Xeon).", "HSE06 single point (28 atoms, 6 k-points, cell with vacuum): 2.4 min on 16 vCPUs (Intel Xeon).", "Together these used 17 vCPU-hours.", "These runs were for 9 cuts of its faces together."]}}